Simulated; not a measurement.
{"formula": "CuCdCr4O8", "space_group": "I-4m2", "property": "band gap", "method": {"name": "HSE06, without phonons or spin–orbit coupling", "program": "dft", "known_error": "In our tests on 44 magnetic insulators of 3d metals, HSE06 missed the measured gap, mostly an edge of absorption, by 0.7 eV on average, and was usually too wide."}, "notes": ["Whether the gap is direct is judged in the zone of the magnetic cell, which is twice as large as the crystal's primitive cell and folds its bands.", "HSE06 can hold up moments and open a false gap in a compound that is really a metal, as many with one d electron or a mixed valence are.", "The remaining notes are on the crystal's structure and ground state.", "r²SCAN binds monovalent Cu in oxides too weakly against divalent Cu and the metal, by about 0.1 eV for each Cu atom in our test against measurement. So it makes Cu₂O unstable against CuO and Cu, though the real one is stable.", "r²SCAN+U can choose the wrong magnetic order, or give one to a crystal that really has none."], "values": {"band_gap_eV": 2.21, "gap_type": "indirect", "least_direct_gap_eV": 2.29, "sizes_of_the_largest_moments_within_atomic_spheres_μB": {"Cr": 2.45, "Cu": 0.76}}, "structure": {"cell": {"a": 6.077, "c": 8.196}, "sites": [["Cu", "2a", 0, 0, 0], ["Cd", "2c", 0, 0.5, 0.25], ["Cr", "8i", 0.2515, 0, 0.3745], ["O", "8i", 0.2075, 0, 0.6119], ["O", "8i", 0.2823, 0, 0.1268]], "relaxed_in": "r²SCAN+U (U = 1 eV on Cr)", "starting_structure": "a calculated one from the Alexandria database"}, "ground_state": {"method": "r²SCAN+U", "program": "dft", "energy_above_hull_meV_per_atom": 22, "band_gap_eV": 0.5, "magnetic_order": "antiferromagnetic"}, "notes_on_the_results": {"notes": ["The remaining notes are on the crystal's structure and ground state.", "The crystal's relaxation began in space group F-43m with 14 atoms in the primitive cell, and didn't keep that symmetry."]}, "run_times": {"this_property": ["HSE06 single point with band energies (28 atoms, 32 k-points, bands at 2 k-points, spin-polarised): 2.2 min on 16 vCPUs (Intel Xeon)."]}}